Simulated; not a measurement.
{"formula": "C4H8MgN2O8S", "space_group": "P-1", "property": "effective masses", "method": {"name": "r²SCAN+rVV10 without spin–orbit coupling or phonons, as the bare bands' conductivity masses, averaged over each edge's carriers at 300 K", "program": "The DFT code and BoltzTraP2 26.3.1"}, "notes": ["A carrier's mass is the harmonic mean over directions.", "The distance to the next band is the least at one k-point, among the states within 0.1 eV of the edge.", "A density-of-states mass gives the effective density of states at 300 K, and can lie under the conductivity mass where a band isn't parabolic.", "Values are capped at 50 mₑ. A heavier mass is only rough, and the interpolation's noise can make it far too light.", "Coordinates of k are in the reciprocal axes of the conventional cell.", "The remaining notes are on the crystal's structure and ground state.", "In a crystal of molecules, the gap in r²SCAN+rVV10 was typically 35 to 45% narrower than by G₀W₀ in our tests."], "structure": {"cell": {"a": 7.834, "b": 7.904, "c": 9.151, "alpha": 104.35, "beta": 90.48, "gamma": 117.18}, "sites": [["N", "2i", -0.0034, 0.2382, 0.4971], ["N", "2i", 0.3084, 0.7491, 0.4663], ["H", "2i", 0.0126, 0.199, 0.1004], ["H", "2i", 0.1954, 0.413, 0.1492], ["H", "2i", 0.2498, 0.2644, 0.4638], ["H", "2i", 0.2478, 0.1098, 0.879], ["H", "2i", 0.38, 0.4912, 0.784], ["H", "2i", 0.3781, 0.0178, 0.9031], ["H", "2i", 0.3991, 0.6357, 0.9416], ["H", "2i", 0.4515, 0.2622, 0.4754], ["Mg", "2i", 0.3014, 0.1445, 0.1767], ["C", "2i", 0.0596, 0.7846, 0.3699], ["C", "2i", 0.0533, 0.18, 0.7407], ["C", "2i", 0.2357, 0.7769, 0.3486], ["C", "2i", 0.3361, 0.7935, 0.2084], ["O", "2i", 0.0405, 0.8996, 0.1625], ["O", "2i", 0.1337, 0.2824, 0.1693], ["O", "2i", 0.2282, 0.2292, 0.7318], ["O", "2i", 0.2685, 0.0348, 0.9419], ["O", "2i", 0.325, 0.6387, 0.1222], ["O", "2i", 0.3528, 0.2583, 0.4076], ["O", "2i", 0.4262, 0.9642, 0.1896], ["O", "2i", 0.4364, 0.6319, 0.839], ["S", "2i", 0.1639, 0.7382, 0.5962]], "relaxed_in": "r²SCAN+rVV10", "starting_structure": "a calculated one from the Materials Cloud three-dimensional crystals database, as copied in the data set Massive Atomic Diversity"}, "values": {"electron_mass_mₑ": 32, "electron_masses_by_direction_mₑ": {"at 3° from b": 12, "at 6° from the normal to the bc plane": "over 50", "at 3° from the normal to the ab plane": "over 50"}, "electron_density_of_states_mass_mₑ": 15, "effective_density_of_conduction_states_at_300_K_per_cm3": 1.5e+21, "conduction_bottom_at": "zone-boundary point k = (0.5, 0, −0.5)", "distance_to_the_next_conduction_band_eV": 0.1, "hole_mass_mₑ": 11, "hole_masses_by_direction_mₑ": {"at 7° from [110]": 5.0, "at 8° from [1−10]": 18, "normal to the ab plane": "over 50"}, "hole_density_of_states_mass_mₑ": 11, "effective_density_of_valence_states_at_300_K_per_cm3": 9.4e+20, "valence_top_at": "Γ", "distance_to_the_next_valence_band_eV": 0.03}, "ground_state": {"method": "r²SCAN+rVV10", "program": "dft", "energy_above_hull_meV_per_atom": 133, "magnetic_order": "none"}, "notes_on_the_results": {"notes": ["Electrons, whose edge lies at the zone-boundary point k = (0.5, 0, −0.5): 12.0 mₑ at 3° from b, 120 at 6° from the normal to the bc plane and 1300 at 3° from the normal to the ab plane, with a harmonic mean of 32.3. Their density-of-states mass, with all bands and valleys, is 15.4 mₑ. At the edge's own wavevector, the next band lies 0.14 eV higher. Among the states within 0.1 eV of the edge, that vertical distance falls to about 0.10 eV.", "Holes, whose edge lies at Γ: 5.02 mₑ at 7° from [110], 17.5 at 8° from [1−10] and 120 normal to the ab plane, with a harmonic mean of 11.4. Their density-of-states mass, with all bands and valleys, is 11.2 mₑ. At the edge's own wavevector, the next band lies 0.16 eV lower. Among the states within 0.1 eV of the edge, that vertical distance falls to about 0.03 eV."], "on_the_method": {"known_error": "We have no test on crystals of molecules or on bands as narrow as its electrons' and holes', whose masses depend strongly on the functional, and whose real carriers often hop as small polarons."}}, "run_times": {"this_property": ["r²SCAN+rVV10 single point with band energies, 4 runs (48 atoms, 3×3×3 k-mesh): from 20 s (bands at 61 k-points) to 69 s (bands at 320 k-points) on 16 vCPUs (Intel Xeon), summing to 3.1 min.", "BoltzTraP2, band interpolation and Boltzmann transport (48 atoms, 8 bands, 323 irreducible k-points): 3 s on 4 vCPUs (AMD EPYC).", "Together these used 50 vCPU-minutes."]}}